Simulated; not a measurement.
{"formula": "BaZnGe", "space_group": "P6_3/mmc", "property": "orbital make-up of the electronic states", "method": {"name": "r²SCAN, with Löwdin's projections of the states", "program": "our DFT code", "known_error": "In our tests on 61 crystals, our DFT code and VASP agreed within 0.05 eV on a centre and 1 point on a share nine times in ten, but another choice of orbitals often changes a share by 10 to 60% of itself, and typically moves a centre by 0.1 eV, or by 0.3 for an early metal's d and 0.7 for a metal's p."}, "notes": ["Our DFT code projects the states on free atoms' orbitals, made orthogonal by Löwdin's method, and our own script averages over energy, so counts and shares are approximate.", "A shell's centre is the mean energy of the middle 80% of its filled states, over all its element's atoms, and its marks are the means around their 10% and 90% points. Its count includes its share of the bonds, so a formally empty shell has one too.", "In our tests against measurement (in arXiv:1505.05245 and arXiv:2007.11150), r²SCAN put the d states of Zn and Cd 1.6 to 3.2 eV too high.", "Energies are from the Fermi level, and states are counted down to −17 eV. A shell may have gaps between its marks, so its centre is a mean and needn't be a level. Weight in a distant band can pull a mark far out, and the centre too.", "Densities of states are of both spins, and are converged to about 5%, except beside narrow peaks and in dips. Those at the Fermi level are averaged over about 0.1 eV, so beside a steep edge they take in its tail.", "The rest of the states lies in shells that aren't named, such as most elements' outer s, or in no orbital, as between the atoms. Most metals' empty p shells aren't projected on, so their neighbours' counts and shares take in part of that weight.", "The empty d shell of Ba is projected on for the shares, and not for the counts.", "The d shell of Ba is wide enough to take in part of the neighbours' states, so its weight at the Fermi level can be too high.", "These states are calculated without spin–orbit coupling, which would split Ba 5p."], "structure": {"cell": {"a": 4.423, "c": 9.784}, "sites": [["Ba", "2a", 0, 0, 0], ["Zn", "2c", "1/3", "2/3", 0.25], ["Ge", "2d", "1/3", "2/3", 0.75]], "relaxed_in": "r²SCAN", "starting_structure": "a measured one from the Crystallography Open Database"}, "values": {"filled_shells": {"Ba 5p": {"electrons_per_atom": 6.0, "centre_eV": -13.76, "lower_mark_eV": -14.0, "upper_mark_eV": -13.4}, "Zn 3d": {"electrons_per_atom": 10.0, "centre_eV": -7.36, "lower_mark_eV": -7.6, "upper_mark_eV": -7.0}, "Ge 4s": {"electrons_per_atom": 1.7, "centre_eV": -8.07, "lower_mark_eV": -9.0, "upper_mark_eV": -4.4}, "Ge 4p": {"electrons_per_atom": 4.2, "centre_eV": -1.76, "lower_mark_eV": -4.9, "upper_mark_eV": -0.6}}, "states_at_the_fermi_level_per_eV_per_atom": 0.17, "mean_states_per_eV_per_atom_in_ranges_from_the_fermi_level": {"−1.5 to 0 eV": 0.62, "−0.3 to 0 eV": 0.17, "0 to 0.3 eV": 0.24, "0 to 1.5 eV": 0.41}, "shares_at_the_fermi_level_percent": {"Ba 5d": 51, "Ge 4p": 34, "Zn 3d": 1, "the rest": 14}, "states_at_the_fermi_level_per_eV_per_atom_of_its_element": {"Ba 5d": 0.26, "Zn 3d": 0.005, "Ge 4s": 0.001, "Ge 4p": 0.17}}, "ground_state": {"method": "r²SCAN", "program": "our DFT code", "energy_above_hull_meV_per_atom": 0, "magnetic_order": "none"}, "notes_on_the_results": {"notes": ["Within 1.5 eV of the Fermi level the density of states, per eV and atom and averaged over about 0.1 eV, is highest (1.27) at −0.90 eV. It stays above half of that from −1.28 to −0.63 eV. Within 1.5 eV of the Fermi level it is lowest (0.15) at −0.10 eV."]}, "run_times": {"this_property": ["Our DFT code, r²SCAN single point with density of states, 2 runs (6 atoms, 324 k-points, 2,023-point k-mesh for the density of states): 19 to 21 s each on 4 vCPUs (AMD EPYC).", "Of these, the runs added for the analysis of the shells used 76 vCPU-seconds.", "Of these, the runs added for the analysis of the Fermi level used 84 vCPU-seconds."]}}